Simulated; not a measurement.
{"formula": "Fr2NaNpCl6", "space_group": "Fm-3m", "property": "electric field gradients and quadrupole couplings", "method": {"name": "r²SCAN+U (U = 1 eV on Np)", "program": "dft", "known_error": "In our tests on 74 crystals, none a known magnet or with a U, 83 quadrupole couplings lay typically 10% from the measured ones, but small ones can be far off, and in four salts with nearly degenerate d orbitals Fe's Mössbauer splittings were mostly 1.6 to 3 times too large."}, "notes": ["The gradients are for atoms at rest. Vzz is the tensor's principal value of largest size. A coupling is the size of eQVzz/h, for the isotope's tabulated quadrupole moment Q (Stone, IAEA, INDC(NDS)-0833, 2021).", "Spin–orbit coupling is left out, which can move the gradients at and beside Np. In our tests it moved some heavy elements' by next to nothing, and Bi's in Bi₂Se₃ by over half.", "We haven't compared a gradient at Fr with measurement, so the known error doesn't cover it.", "The gradients are those of the magnetic state, whose order, uneven filling of the orbitals or slight distortion can give a site a gradient or an asymmetry that the structure's symmetry forbids. Where it makes a site's atoms differ, the largest is given. An NQR line leaves out the hyperfine field of that order, which would split it.", "The remaining notes are on the crystal's structure and ground state.", "Nearly all the compounds of Fr from which the hull is built are copies of like elements' compounds, so a missing competing phase is likelier than usual.", "The ground state's moments on neptunium are the spins alone, without the orbital moments that spin–orbit coupling brings. The real moments on neptunium, and their order, may be quite different, or they may vanish.", "With spin–orbit coupling a gap in r²SCAN+U is usually too narrow, so it needn't be nearer the real one than the gap without.", "r²SCAN+U can choose the wrong magnetic order, or give one to a crystal that really has none."], "caution": "The crystal's structure or ground state is in some doubt; see the notes after the results.", "values": {"sites": {"Fr": {"Vzz_1e21_V_per_m2": 0.32, "asymmetry": 0.0}, "Na": {"Vzz_1e21_V_per_m2": 0.021, "asymmetry": 0.0, "isotope": "23Na", "quadrupole_coupling_size_MHz": 0.052, "highest_NQR_line_MHz": 0.026}, "Np": {"Vzz_1e21_V_per_m2": null}, "Cl": {"Vzz_1e21_V_per_m2": 2.87, "asymmetry": 0.07, "Vzz_axis": "along ⟨100⟩ (along its bonds to Na and Np)", "isotope": "35Cl", "quadrupole_coupling_size_MHz": 5.67, "highest_NQR_line_MHz": 2.84}}}, "structure": {"cell": {"a": 10.998}, "sites": [["Fr", "8c", 0.25, 0.25, 0.25], ["Na", "4a", 0, 0, 0], ["Np", "4b", 0.5, 0.5, 0.5], ["Cl", "24e", 0.2509, 0, 0]], "relaxed_in": "r²SCAN+U (U = 1 eV on Np)", "starting_structure": "a guess, made by putting other elements into another crystal's structure, with its cell estimated from like compounds, by learned potentials and a fit to DFT's volumes"}, "ground_state": {"method": "r²SCAN+U", "program": "dft", "energy_above_hull_meV_per_atom": 0, "magnetic_order": "ferromagnetic", "kind_of_order_is_decided_in_this_method": false}, "notes_on_the_results": {"notes": ["In 10²¹ V/m², Vzz comes out as −7.68 (asymmetry 0.00) at Np. That isn't given as a value, since the f shell may be partly filled, and this calculation can't be relied on for which of its orbitals are filled.", "Among the atoms of Cl, Vzz lies along 3 different directions.", "By Löwdin's projections, Cl's p orbital along the axis of Vzz holds 1.81 electrons, and the two across it 1.90 each on average. These counts move charge from anions to cations, so they compare only between sites with like neighbours, and to about 0.03 electron. In our tests an imbalance of under 0.2 electron followed the gradient poorly.", "The remaining notes are on the crystal's structure and ground state.", "The magnetic order is undecided, since the lowest states are too close to rank with confidence. The spins lie 7.8 Å or more apart and hardly couple, so they would be paramagnetic at all but the lowest temperatures.", "An order of the f orbitals strains the crystal by up to 0.6% and shifts atoms by up to 0.02 Å, which is averaged out in the structure that is given.", "The electrons with a U may settle in several states, and this is the lowest that a search found in this cell."]}, "run_times": {"this_property": ["r²SCAN+U single point with electric field gradients (10 atoms, 128 k-points, spin-polarised): 53 s on 4 vCPUs (Intel Xeon).", "r²SCAN+U single point (10 atoms, 128 k-points, spin-polarised): 1.9 min on 4 vCPUs (Intel Xeon).", "Together these used 11 vCPU-minutes."]}}